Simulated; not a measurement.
{"formula": "MgMn2F6", "space_group": "R-3", "property": "effective masses", "method": {"name": "r²SCAN+U without spin–orbit coupling or phonons, as the bare bands' conductivity masses, averaged over each edge's carriers at 300 K", "program": "The DFT code and BoltzTraP2 26.3.1"}, "notes": ["A carrier's mass is the harmonic mean over directions.", "The distance to the next band is the least at one k-point, among the states within 0.1 eV of the edge.", "A density-of-states mass is that of one band with both spins which would hold as many carriers.", "The moments are held in their order, which a real crystal may have lost at 300 K. Another order, even of nearly the same energy, can halve or double a heavy mass.", "Values are capped at 50 mₑ. A heavier mass is only rough, and the interpolation's noise can make it far too light.", "These masses can depend strongly on the U, and with the same U two codes differed by a quarter in one of our tests. Real carriers in such a crystal may hop as small polarons, which are left out.", "Coordinates of k are in the reciprocal axes of the conventional cell.", "The remaining notes are on the crystal's structure and ground state.", "In our tests on five chlorides and bromides, the gap in r²SCAN with a U was up to 1.5 eV too narrow. We have tested no fluoride, whose gap may be several eV too narrow.", "r²SCAN+U can choose the wrong magnetic order, or give one to a crystal that really has none."], "caution": "Some of these results are doubtful; see the notes after them.", "structure": {"cell": {"a": 5.583, "c": 15.04}, "sites": [["Mg", "3a", 0, 0, 0], ["Mn", "6c", 0, 0, 0.1958], ["F", "18f", 0.0416, 0.4226, 0.5813]], "relaxed_in": "r²SCAN+U (U = 1.7 eV on Mn)", "starting_structure": "a calculated one from the Alexandria database"}, "values": {"electron_mass_mₑ": 0.59, "electron_masses_by_direction_mₑ": {"in the ab plane": 0.59, "along c": 0.6}, "electron_density_of_states_mass_mₑ": 0.37, "effective_density_of_conduction_states_at_300_K_per_cm3": 5.6e+18, "conduction_bottom_at": "Γ", "distance_to_the_next_conduction_band_of_its_spin_eV": 4.7, "distance_to_the_conduction_bottom_of_the_other_spin_eV": 0.81, "hole_mass_mₑ": 29, "hole_masses_by_direction_mₑ": {"in the ab plane": 20, "along c": "over 50"}, "hole_density_of_states_mass_mₑ": 20, "effective_density_of_valence_states_at_300_K_per_cm3": 2.2e+21, "valence_top_at": "near k = (0.32, 0.31, 0.39)", "distance_to_the_next_valence_band_of_its_spin_eV": 0.0, "distance_to_the_valence_top_of_the_other_spin_eV": 2.87}, "ground_state": {"method": "r²SCAN+U", "program": "dft", "energy_above_hull_meV_per_atom": 99, "magnetic_order": "ferromagnetic", "kind_of_order_is_decided_in_this_method": false}, "notes_on_the_results": {"notes": ["Holes, whose edge lies at a point near k = (0.32, 0.31, 0.39): 20.4 mₑ in the ab plane and 160 along c, with a harmonic mean of 28.9. Their density-of-states mass, that of one band with both spins which would hold as many carriers as all their valleys do, is 19.9 mₑ. At the edge's own wavevector, the next band of its spin lies 0.36 eV lower. Among the states within 0.1 eV of the edge, that vertical distance falls to zero. The other spin's edge lies about 2.87 eV lower.", "The remaining notes are on the crystal's structure and ground state.", "Another structure of this formula, one built by analogy with a form of ZnMn₂F₆, in space group P4_2/mnm, lies 93 meV per atom below the crystal.", "The magnetic order is undecided, since the lowest states are too close to rank with confidence.", "The gap depends on the order: in r²SCAN+U and on the same k-points, another state, with opposed spins and no net moment, has a gap that is 0.31 eV wider."], "on_the_method": {"known_error": "We have no test on magnets or on bands as narrow as its holes', whose masses depend strongly on the functional and the U, and whose real carriers often hop as small polarons."}}, "run_times": {"this_property": ["r²SCAN+U single point with band energies, 6 runs (9 atoms, 8×8×8 k-mesh, spin-polarised): from 7 s (bands at 1 k-point) to 19 s (bands at 320 k-points) on 16 vCPUs (AMD EPYC), summing to 80 s.", "BoltzTraP2, band interpolation and Boltzmann transport (9 atoms, 5 bands, 306 irreducible k-points): 7 s on 4 vCPUs (Intel Xeon).", "Together these used 22 vCPU-minutes."]}}